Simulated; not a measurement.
{"formula": "Sm3MnAlS7", "space_group": "P6_3", "property": "refractive index and optical absorption", "method": {"name": "r²SCAN by independent particles, moved to HSE06's gap, without excitons, local fields, phonons or spin–orbit coupling", "program": "our DFT code", "known_error": "We have no test on magnets or with 4f electrons held in the core, and in our tests on 54 other crystals with direct gaps over 1.2 eV, it missed the refractive index measured below the gap by 3% on average."}, "notes": ["In a magnet one shift for all transitions is crude, and those within an ion's own shell, which colour many such crystals, are missing. The 4f electrons of Sm are held in the core, so every transition from or to them is missing, and the real crystal can absorb light below these onsets.", "The onsets share the error of HSE06's gap. In our tests on eight chalcogenides of divalent manganese, HSE06 missed the measured gap by 0.3 eV on average, and was about 1 eV too narrow in the one oxide.", "Coordinates of k are in the reciprocal axes of the conventional cell.", "The remaining notes are on the crystal's structure and ground state.", "Sm is calculated as trivalent, with its 4f electrons held in the core, so their moment and levels are left out. Its PAW file is pslibrary's, regenerated with an added f projector that was set by agreement with VASP.", "Sm's empty 4f level may really lie below the conduction band, and narrow the gap.", "r²SCAN can choose the wrong magnetic order, or give one to a crystal that really has none."], "caution": "The crystal's structure or ground state is in some doubt; see the notes after the results.", "structure": {"cell": {"a": 9.856, "c": 6.156}, "sites": [["Sm", "6c", 0.15, 0.3784, 0], ["Mn", "2a", 0, 0, 0.3104], ["Al", "2b", "1/3", "2/3", 0.4221], ["S", "2b", "1/3", "2/3", 0.784], ["S", "6c", 0.0954, 0.5745, 0.2715], ["S", "6c", 0.0991, 0.2397, 0.5751]], "relaxed_in": "r²SCAN", "starting_structure": "a calculated one from the Materials Project"}, "values": {"refractive_index_at_long_wavelengths": 2.48, "electronic_permittivity": 6.13, "refractive_index_at_589_nm": 2.61, "refractive_index_at_589_nm_by_polarisation": {"across c": 2.6, "along c": 2.65}, "birefringence_at_long_wavelengths": 0.026, "birefringence_at_589_nm": 0.051, "abbe_number": 13, "onset_of_direct_absorption_at_1_per_μm_eV": 2.96, "onset_above_band_gap_eV": 0.12, "onset_of_direct_absorption_at_10_per_μm_eV": 3.51, "direct_absorption_at_589_nm_per_μm": 0, "efficiency_of_an_ideal_solar_cell_0.5_μm_thick_by_direct_absorption_percent": 4.9}, "ground_state": {"method": "r²SCAN", "program": "our DFT code", "energy_above_hull_meV_per_atom": 0, "magnetic_order_without_4f_moments": "antiferromagnetic"}, "notes_on_the_results": {"notes": ["Every transition is moved up by 1.00 eV, which makes the least direct gap 2.96 eV, as in HSE06. The band gap in HSE06 is 2.84 eV, and without phonons nothing is absorbed between the two.", "The transition across r²SCAN's least direct gap, at a point near k = (0.32, 0.1, 0.42), is weak: its Kane energy 2|p|²/m is 0.05 eV, as a mean over polarisations (0.02 across c and 0.11 along c). The first transition at that point whose mean Kane energy is 1 eV or more lies 2.42 eV higher.", "Up to 10 eV, the mean ε₂, smoothed, has peaks of 2.3 at 3.7 eV and 10 at 7.0 eV.", "Sunlight (AM1.5G) offers 2.8 mA/cm² above the band gap of 2.84 eV, of which a film 500 nm thick on a mirror, with no reflection at its front, absorbs 2.1 by direct transitions. With only the radiative loss of a perfect absorber with that gap, a film's efficiency would be 4.9%.", "The remaining notes are on the crystal's structure and ground state.", "Without a U, the gap in r²SCAN of a compound with moments on an open d shell can be several times too narrow."]}, "run_times": {"this_property": ["Our DFT code, HSE06 single point with band energies (24 atoms, 36 k-points, bands at 4 k-points, spin-polarised): 16 min on 16 vCPUs (AMD EPYC).", "Our DFT code, r²SCAN single point with independent-particle optics, 2 runs (24 atoms, 96 k-points, spin-polarised): 60 s (1 k-point for the optics, 80 empty bands) and 26 min (138 empty bands) on 16 vCPUs (AMD EPYC).", "Together these used 11 vCPU-hours."]}}